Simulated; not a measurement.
{"material": "A free film of wurtzite (P6₃mc) GaN with (10-10) faces, 5 layers of cations thick, at its crystal's own lattice, bare", "series": ["A free film of wurtzite (P6₃mc) GaN with (10-10) faces, at its crystal's own lattice, bare. What changes is the thickness.", "A free film of a compound in the phase wurtzite (P6₃mc) with (10-10) faces, 5 layers of cations thick, at its crystal's own lattice, bare. What changes is the compound."], "method": "Plane-wave PAW DFT in VASP 6.6.1, with static nuclei and a 600 eV cutoff, on a neutral periodic film of Ga10N10 with 14 Å of vacuum and a dipole correction. It was cut from the crystal's r²SCAN+rVV10 structure (indexed on a cell of 3.185, 3.185 and 5.188 Å at 90.0°, 90.0° and 120.0°), with a face of 3.185 × 5.188 Å at 90.0°. Energies are on a 3×3 k-mesh that is shifted off Γ. Levels are on a 6×4 one with Γ, which can miss a band's edge, and so are HSE06's energies, as differences from r²SCAN+rVV10's. One-shot HSE06 is HSE06's energy and levels on r²SCAN+rVV10's orbitals, without self-consistency. There is no vibrational energy, substrate or electrode. The learned potential PET-MAD, with an electrostatic term of ours, relaxed 240 arrangements of a face on 2 cuts of the crystal, with the inside held, and then 20 whole films. It also relaxed 2 starts made from the forms that like films take at another thickness or strain, in a smaller cell or in a like compound. With steps from PET-MAD, r²SCAN+rVV10 relaxed 2 structures, and this is the lowest that keeps the phase. The others ended +0.10 eV from it. No larger cell was searched, and no other phase unless this film or a like one fell into it. Every atom was free, with no symmetry. The other functionals' values are single points on that structure and on its crystal's. By our own marks, a film keeps its phase if at most a twentieth of its middle layers' bonds break, as few are new, and as vectors they lie within 0.28 Å of the crystal's on average. A bond that moves by over 1.2 Å counts as broken.", "known_errors": ["r²SCAN+rVV10's bare surface energies, as means over Wulff shapes, against 17 measured on oxides, nearly all by calorimetry on powders: 28% off on average (our mark is 25%), and 7 are too large in size; the changes between them are 79% off (mark 50%), and 37 of 49 go the right way. This missed our marks. The measurements disagree too: monoclinic ZrO2 has 3.45 J/m² by its heat of solution (Radha et al., 2009), and 1.93 by that of adsorbing water (Drazin and Castro, 2015).", "r²SCAN+rVV10's shifts of the outer atoms, against 18 from diffraction on TiO2, Al2O3, MgO and ZnO: 64% off on average (our mark is 40%), and 12 are too large in size; 16 of 18 have the right sign. This missed our marks.", "The crystals' ionisation energies in HSE06, one-shot or self-consistent, against 9 from photoemission on oxides and GaN: 7% off on average (our mark is 10%), and 3 are too large in size; the changes between them are 71% off (mark 50%), and 24 of 27 go the right way. This missed our marks.", "A search with twice the effort, from another seed, found a lower form, by over 0.02 J/m², in 0 of 40 bare films that keep their phase. The largest gain was 0.00 J/m², or 0% of their mean surface energy.", "The records give the forms so found, but a film with no such start may have missed as much.", "In PBEsol, Quantum ESPRESSO's energies for each area differ from VASP's by 1.1% on average, in 82 of our bare films.", "On average over the 22 of our bare GaN films that had both, one-shot HSE06 differs from self-consistent HSE06 by 0.2% in the energy for each area, +0.15 eV (+2.4%) in the ionisation energy and -0.00 eV (-0.1%) in the gap."], "thickness_at_the_crystal's_density_nm": 1.38, "r²SCAN+rVV10_phase": "Of the 16 bonds that its middle has as cut, it has broken 0, and it has made 0 new. As vectors they lie 0.02 Å from the crystal's. The coordination there is 4.0. So it keeps its phase.", "energies": {"about": "The film's energy over that of its crystal, for the area of its two faces, so it's their mean.", "surface_energy_J_per_m2": {"r²SCAN+rVV10": 2.094, "r²SCAN": 1.875, "PBEsol": 1.771, "LDA": 1.915, "one-shot HSE06": 1.792, "spread_as_percent_of_the_main_value": 15}, "the_compound's_usual_phase": "wurtzite (P6₃mc)", "the_film's_energy_over_that_phase's_crystal_meV_per_cation": {"r²SCAN+rVV10": 431.9, "r²SCAN": 386.7, "PBEsol": 365.2, "LDA": 395.0, "one-shot HSE06": 369.6}}, "r²SCAN+rVV10_stress": {"about": "The film's stress beyond its crystal's, as the mean of its two faces. It's positive where a face would shrink, and x is along the cell's first axis.", "surface_stress_N_per_m": {"xx": -1.95, "yy": -1.16, "xy": 0.0}}, "r²SCAN+rVV10_polarisation": {"cations'_mean_shift_against_the_anions_along_x_y_and_the_normal_A": {"in_the_crystal": [0.0, 0.64, 0.0], "in_the_film's_middle": [0.0, 0.642, 0.0]}, "about_that_shift": "The film's is the crystal's, plus the mean change in each middle cation's offset from the centre of the 5 anions that are its nearest in the unstrained crystal.", "that_shift_in_the_middle_along_the_crystal's_as_percent_of_it": 100}, "levels_eV": {"the_top's_vacuum_over_the_bottom's": {"r²SCAN+rVV10": 0.0, "r²SCAN": 0.0, "PBEsol": 0.0, "LDA": 0.0}, "about_the_edges": "Against the vacuum beside each face. The film's own edges are its last filled and first empty levels, wherever in the film they lie. The crystal's edges are those of the bulk, placed by the mean potential at the middle layers' cations, so they leave out surface states and confinement.", "the_film's_own_edges": {"r²SCAN+rVV10": {"top": {"ionisation_energy": 5.91, "electron_affinity": 3.97}, "bottom": {"ionisation_energy": 5.91, "electron_affinity": 3.97}, "gap": 1.94}, "one-shot HSE06": {"top": {"ionisation_energy": 6.49, "electron_affinity": 3.65}, "bottom": {"ionisation_energy": 6.49, "electron_affinity": 3.65}, "gap": 2.83}}, "the_crystal's_edges": {"r²SCAN+rVV10": {"top": {"ionisation_energy": 6.06, "electron_affinity": 3.78}, "bottom": {"ionisation_energy": 6.06, "electron_affinity": 3.78}, "gap": 2.28}, "one-shot HSE06": {"top": {"ionisation_energy": 6.61, "electron_affinity": 3.45}, "bottom": {"ionisation_energy": 6.61, "electron_affinity": 3.45}, "gap": 3.16}}}, "r²SCAN+rVV10_structure": {"about": "Coordinations are Hoppe's effective ones, with their weighted bond lengths. An anion's charge is Bader's, with its hydrogens'. A face's anions are those down to 1.2 Å under its outer layer of cations.", "space_group_within_0.05_A": "Pmn2_1", "its_cut_leaves_two_like_faces": true, "the_crystal": {"coordination": 4.0, "bond_A": 1.949, "bader_charge_e": 1.62, "anions": ["2 N on 4 cations at 1.95 Å, -1.62 e"]}, "layers_of_cations_from_the_top": {"coordination": [3.4, 4.0, 4.0, 4.0, 3.4], "bond_A": [1.902, 1.949, 1.948, 1.949, 1.902], "bader_charge_e": [1.57, 1.61, 1.62, 1.61, 1.57]}, "spacings_between_them_A": [2.682, 2.742, 2.742, 2.682], "their_changes_from_the_crystal's_percent": [-2.7, -0.6, -0.6, -2.8], "each_face's_anions_and_any_foreign_ones_inside": {"top": ["1 N on 3 cations at 1.86 Å, -1.54 e", "1 N on 4 cations at 1.94 Å, -1.59 e"], "bottom": ["1 N on 3 cations at 1.86 Å, -1.54 e", "1 N on 4 cations at 1.94 Å, -1.59 e"]}, "cell_A": [[3.185, 0.0, 0.0], [0.0, 5.188, 0.0], [0.0, 0.0, 25.9]], "fractional_positions": {"N": "0.5173 0.8723 0.7299; 0.0172 0.3670 0.6956; 0.0172 0.8723 0.6242; 0.5171 0.3701 0.5886; 0.5169 0.8706 0.5177; 0.0169 0.3705 0.4823; 0.0169 0.8698 0.4114; 0.5169 0.3719 0.3758; 0.5169 0.8663 0.3044; 0.0169 0.3716 0.2701", "Ga": "0.5172 0.5261 0.7200; 0.0173 0.9912 0.6988; 0.0171 0.4981 0.6224; 0.5172 0.9923 0.5894; 0.5168 0.4943 0.5173; 0.0169 0.9942 0.4827; 0.0169 0.4921 0.4106; 0.5169 0.9976 0.3776; 0.5169 0.4905 0.3012; 0.0169 0.0254 0.2800"}}, "run_times": ["a crystal's r²SCAN+rVV10 relaxation in VASP, with steps from PET-MAD (4 atoms): 391 s on 8 vCPUs (AMD EPYC).", "a search of the faces with the learned potential PET-MAD, 3 runs (20 atoms): 72 to 108 s each on 16 vCPUs (AMD EPYC, Intel Xeon).", "a film's r²SCAN+rVV10 relaxation in VASP, with steps from PET-MAD, 2 runs (20 atoms): 240 to 357 s each on 16 vCPUs (Intel Xeon).", "relaxations with the learned potential PET-MAD, 2 runs (20 atoms): 18 to 98 s each on 8 vCPUs (Intel Xeon).", "a film's single points in VASP, in r²SCAN+rVV10, r²SCAN, PBEsol and the LDA, with Bader's charges by critic2 (20 atoms): 470 s on 16 vCPUs (Intel Xeon).", "a film's one-shot HSE06 single point in VASP, after one in r²SCAN+rVV10 (20 atoms): 451 s on 16 vCPUs (Intel Xeon).", "a crystal's single points in VASP, in r²SCAN+rVV10, r²SCAN, PBEsol and the LDA, with Bader's charges by critic2, 2 runs (4 atoms): 149 to 286 s each on 8 vCPUs (AMD EPYC).", "a crystal's one-shot HSE06 single point in VASP, after one in r²SCAN+rVV10, 2 runs (4 atoms): 320 to 373 s each on 8 vCPUs (AMD EPYC)."]}